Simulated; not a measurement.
{"formula": "ZrNiSi", "space_group": "P2_1/m", "property": "Bader charges", "method": {"name": "r²SCAN, with Bader's analysis of the density", "program": "our DFT code", "known_error": "In our tests on over 100 crystals, our DFT code's and VASP's mean charges of an element differed by 0.01 e in the median, and by about 0.3 e at most, in perchlorates, where our DFT code's match a calculation with all the electrons."}, "notes": ["Sites are numbered by element in the order of the structure's list, and are given only where an element's atoms differ by 0.05 e or more.", "A Bader charge is not an oxidation state: in a salt it's usually smaller, and in an alloy it also counts how the atoms share the space.", "Our own script averages the atoms' charges, and gives any maximum of the density on a bond between two like atoms of a non-metal or metalloid to those atoms.", "Electrons between the atoms, as in an electride, count as an atom's unless the density has a maximum there."], "caution": "The crystal's structure or ground state is in some doubt; see the notes after the results.", "structure": {"cell": {"a": 6.375, "b": 3.838, "c": 10.909, "beta": 90.16}, "sites": [["Zr", "2e", 0.0101, 0.25, 0.2982], ["Zr", "2e", 0.5124, 0.25, 0.3743], ["Zr", "2e", 0.6589, 0.25, 0.0748], ["Ni", "2e", 0.0061, 0.25, 0.9106], ["Ni", "2e", 0.1447, 0.25, 0.5416], ["Ni", "2e", 0.6516, 0.25, 0.7947], ["Si", "2e", 0.225, 0.25, 0.0907], ["Si", "2e", 0.2782, 0.25, 0.7526], ["Si", "2e", 0.7749, 0.25, 0.5735]], "relaxed_in": "r²SCAN", "starting_structure": "a calculated one from the Alexandria database"}, "values": {"mean_charges_e": {"Zr": 1.55, "Ni": -0.61, "Si": -0.94}, "charges_of_unlike_sites_e": {"Ni1": -0.53, "Ni2": -0.68, "Ni3": -0.6, "Si1": -0.77, "Si2": -1.13, "Si3": -0.93}, "mean_basin_volumes_Å3": {"Zr": 13.5, "Ni": 13.8, "Si": 17.2}}, "ground_state": {"method": "r²SCAN", "program": "our DFT code", "energy_above_hull_meV_per_atom": 16, "magnetic_order": "none"}, "notes_on_the_results": {"notes": ["The remaining notes are on the crystal's structure and ground state.", "The crystal lies 16 meV per atom above another structure of this formula, one from the Materials Project in space group Pnma."]}, "run_times": {"this_property": ["Our DFT code, r²SCAN single point with Bader charges (18 atoms, 336 k-points): 68 s on 16 vCPUs (Intel Xeon)."]}}